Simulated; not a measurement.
{"formula": "HfW2O8", "space_group": "P2_13", "property": "point defect", "of": {"defect": "Cl on O's site", "site": ["O", "4a", 0.4834, 0.4834, 0.4834]}, "method": {"name": "HSE06 supercell at one k-point, with the atoms held where r²SCAN left them after a search in PBEsol, and corrected for its size", "program": "VASP 6.6.1, with our DFT code for the band gap and the permittivities, and pydefect 0.10.1 for the correction"}, "notes": ["Each charge's spin was chosen at a k-point that splits degenerate levels, and in PBEsol unless another came close there, so a higher one may be the true one. Only the nearest neighbours are listed, so longer bonds may be left out.", "In such a compound of W, HSE06's gap may be too wide as well as too narrow, and the levels' depths err with it.", "The remaining notes are on the crystal's structure and ground state.", "In a wide-gap oxide of Ti, V, Nb, Ta, Mo or W, the gap in r²SCAN is typically 0 to 15% below the measured edge of absorption, by our tests."], "caution": "Some of these results are doubtful; see the notes after them.", "values": {"host_band_gap_eV": 5.44, "stable_charges": null, "transition_levels": [{"charges": "+1/0", "above_valence_band_eV": 3.79, "below_conduction_band_eV": 1.65}, {"charges": "0/-1", "above_valence_band_eV": null, "below_conduction_band_eV": null}]}, "structure": {"cell": {"a": 9.171}, "sites": [["Hf", "4a", 0.2515, 0.2515, 0.2515], ["W", "4a", 0.5913, 0.5913, 0.5913], ["W", "4a", 0.8509, 0.8509, 0.8509], ["O", "4a", 0.4834, 0.4834, 0.4834], ["O", "4a", 0.7418, 0.7418, 0.7418], ["O", "12b", 0.038, 0.8069, 0.8178], ["O", "12b", 0.0446, 0.3028, 0.188]], "relaxed_in": "r²SCAN", "starting_structure": "a calculated one from the Materials Project"}, "ground_state": {"method": "r²SCAN", "program": "our DFT code", "energy_above_hull_meV_per_atom": 40, "magnetic_order": "none"}, "notes_on_the_results": {"notes": ["Charges from +1 to −1 were calculated, in a supercell of 88 atoms whose images lie 13.0 Å apart. There, at one mean-value k-point, away from Γ, VASP relaxed 13 defect structures with PBEsol, and then, with r²SCAN, the best at each charge that the defect held. A relaxation stops, often at its first step in the second functional, once it is predicted to gain under 4 meV more in the first or 8 meV in the second, and that gain is counted. One that runs out of steps may have up to 50 meV left. The size correction (after Kumagai and Oba) uses a static permittivity of 10.3. Of three sites it is on the one that is lowest at a charge of +1, by 0.68 and 0.99 eV in PBEsol. Its other charges were started only there, and on another site its levels may differ. Of the four sites that O has, only three were calculated.", "VASP then ran HSE06 on three of the defect's structures and on the perfect cell, with the atoms held. Those are the states that were stable in r²SCAN or might become so, and the hybrid hasn't tested any other charge. The valence-band top is the perfect cell's highest level, moved by r²SCAN's step from its k-point to the true top, and the gap of 5.4 eV is HSE06's by our DFT code. These values leave out spin–orbit coupling, which narrows the ground state's gap by 0.07 eV.", "The study in r²SCAN has these doubts. At a charge of −1, but for the move of the conduction-band bottom to HSE06's, electrons are bound hardly more deeply than in the perfect crystal, if at all, and may lie on the host. So that charge isn't counted. Whether a charge more negative than 0 is stable isn't known, since that turns on an energy that this method can't give. The hybrid ran only on its structures, so a level beside a charge of −1 isn't settled here either.", "As the Fermi level rises through the gap, the defect's charge seems to go from +1 to 0, then −1. (+1/0) lies 3.79 eV above the valence-band top and 1.65 eV below the conduction-band bottom. (0/−1) isn't settled, and came out 4.63 eV above the valence-band top and 0.81 eV below the conduction-band bottom.", "Counting from the valence-band top, the study from r²SCAN's energies, in the same gap, has (+1/0) at 3.87 eV; (0/−1) at 4.53 eV. Not all of that study's levels are settled.", "At a charge of +1, it has 1 W at 2.28 Å, where O had 1 W at 1.71 Å. At a charge of 0, with one unpaired electron and 75% of the atoms' spin on one W, it has 1 W at 2.32 Å, where O had 1 W at 1.71 Å. At a charge of −1, with two unpaired electrons and 61% of the atoms' spin on one W, it has 1 W at 2.37 Å, where O had 1 W at 1.71 Å."], "on_the_method": {"known_error": "Twenty donors' levels were 0.13 eV from measured ones on average, but the eight deeper than 0.1 eV were 0.3 off and the worst 1.2."}}, "run_times": {"this_property": ["Our DFT code, HSE06 single point with band energies (44 atoms, 2×2×2 k-mesh, bands at 1 k-point): 3.5 min on 16 vCPUs (AMD EPYC).", "Our DFT code, r²SCAN single point with band energies (44 atoms, 32 k-points, bands at 4 k-points): 16 s on 16 vCPUs (AMD EPYC).", "Our DFT code, r²SCAN DFPT Γ-point phonons, permittivity and Born charges with their ground state (44 atoms, 3×3×3 k-mesh, further k-points of its own for the field's response): 4.9 min on 16 vCPUs (AMD EPYC).", "pydefect, finite-size charge corrections, 15 runs: 2 to 3 s each on 4 vCPUs (AMD EPYC), summing to 36 s.", "Its runs, timed or not, include those on the perfect crystal, and the semilocal search for the defect's structures."]}}